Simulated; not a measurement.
{"formula": "BaInGaF6", "space_group": "P3m1", "property": "point defect", "of": {"defect": "interstitial F"}, "method": {"name": "HSE06 supercell at one k-point, with the atoms held where r²SCAN left them after a search in PBEsol, and corrected for its size", "program": "VASP 6.6.1, with our DFT code for the band gap and the permittivities, and pydefect 0.10.1 for the correction"}, "notes": ["Charges from +1 to −1 were calculated, in a supercell of 54 atoms whose images lie 9.9 Å apart. There, at one mean-value k-point, away from Γ, VASP relaxed nine defect structures with PBEsol, and then, with r²SCAN, the best at each charge that the defect held. A relaxation stops, often at its first step in the second functional, once it is predicted to gain under 4 meV more in the first or 8 meV in the second, and that gain is counted. One that runs out of steps may have up to 50 meV left. The size correction (after Kumagai and Oba) uses a static permittivity of 19 to 29 by axis.", "Only its likeliest places were calculated, so a lower one may have been missed. Only the nearest neighbours are listed, so longer bonds may be left out.", "The remaining notes are on the crystal's structure and ground state.", "The gap of a halide in r²SCAN is typically 25 to 35% too narrow, by our tests."], "caution": "Some of these results are doubtful; see the notes after them.", "structure": {"cell": {"a": 5.736, "c": 4.709}, "sites": [["Ba", "1a", 0, 0, 0], ["In", "1b", "1/3", "2/3", 0.4682], ["Ga", "1c", "2/3", "1/3", 0.6732], ["F", "3d", 0.5093, 0.4907, 0.9032], ["F", "3d", 0.8302, 0.1698, 0.4653]], "relaxed_in": "r²SCAN", "starting_structure": "a calculated one from the Alexandria database"}, "values": {"host_band_gap_eV": 4.81, "stable_charges": [1, -1], "transition_levels": [{"charges": "+1/-1", "above_valence_band_eV": 2.09, "below_conduction_band_eV": 2.72}]}, "ground_state": {"method": "r²SCAN", "program": "our DFT code", "energy_above_hull_meV_per_atom": 43, "magnetic_order": "none"}, "notes_on_the_results": {"notes": ["VASP then ran HSE06 on three of the defect's structures and on the perfect cell, with the atoms held. Those are the states that were stable in r²SCAN or might become so, and the hybrid hasn't tested any other charge. The valence-band top is the perfect cell's highest level, moved by r²SCAN's step from its k-point to the true top, and the gap of 4.8 eV is HSE06's by our DFT code.", "As the Fermi level rises through the gap, the defect's charge goes from +1 to −1. (+1/−1) lies 2.09 eV above the valence-band top and 2.72 eV below the conduction-band bottom. It takes more than one electron at once (negative U), and there the charge 0 lies 0.56 eV higher.", "Counting from the valence-band top, the study from r²SCAN's energies, in the same gap, has (+1/−1) at 2.03 eV.", "At a charge of −1, it has 1 Ga at 1.92 Å, 1 F at 2.30 Å, 1 In at 2.50 Å and 1 Ba at 2.80 Å, and one F atom has moved 0.9 Å away from it. At a charge of +1, it has 1 In at 1.94 Å and 1 Ba at 2.64 Å.", "At a charge of +1 at least one starting structure didn't settle, or rearranged the whole cell, and is left out.", "HSE06 often makes so wide a gap too narrow, by a few tenths of an eV or, in the widest, by over 2 eV, so levels may lie further from one edge or both than is given, and one just inside the true gap may be missed."], "on_the_method": {"known_error": "This sort of defect wasn't checked systematically, but donors' levels deeper than 0.1 eV were 0.3 eV from measured ones on average, and anion vacancies' 0.5 eV."}}, "run_times": {"this_property": ["Our DFT code, r²SCAN single point (9 atoms, 80 k-points): 8 s on 4 vCPUs (Intel Xeon).", "Our DFT code, HSE06 single point (9 atoms, 48 k-points): 15 s on 16 vCPUs (Intel Xeon).", "Our DFT code, r²SCAN single point with band energies (9 atoms, 150 k-points, bands at 4 k-points): 9 s on 4 vCPUs (Intel Xeon).", "Our DFT code, r²SCAN DFPT Γ-point phonons, permittivity and Born charges with their ground state (9 atoms, 80 k-points, further k-points of its own for the field's response): 34 s on 16 vCPUs (Intel Xeon).", "pydefect, finite-size charge corrections, 12 runs: 1 to 3 s each on 4 vCPUs, summing to 26 s.", "Its runs, timed or not, include those on the perfect crystal, and the semilocal search for the defect's structures."]}}